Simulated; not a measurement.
{"title": "On amorphous HfOF₂, one Hf atom takes 1 CO", "sort": "ligand addition", "process": "A model of a step in thermal atomic layer etching. Materials and reagents are varied systematically, so this pair needn't be a known or workable etch.", "surface": "amorphous HfOF₂. The reacting atom is one of the top Hf atoms, chosen for its bonds to F. As prepared it has 6 F as neighbours, of which 1 F is terminal. But the starting surface here is a rebuilt form that a search found, 0.24 eV below the prepared one in r²SCAN+rVV10, in which the Hf atom has moved 2.1 Å and has 6 F and 1 O as neighbours.", "notation": "Each energy is that of its equation's right side less the left, so it's negative where energy is released. What isn't in square brackets is a gas.", "series": [{"series": "On fluorides and fluorinated surfaces, a metal atom takes 1 CO", "what_changes": "the surface", "here": "amorphous HfOF₂"}, {"series": "On amorphous HfOF₂, one Hf atom takes 1 of a neutral base", "what_changes": "the ligand", "here": "CO"}, {"series": "On amorphous HfOF₂, one Hf atom takes one CO after another", "what_changes": "their number", "here": 1}], "method": {"slab": "The slab is the lowest of 16 melts that were quenched within about 25 ps by the learned potential PET-MAD with D3(BJ). Both its sides were relaxed in r²SCAN+rVV10 before its lowest atoms were held. For this record DFT relaxed all but the 36 held atoms of the slab's 104 (Hf₂₆O₂₆F₅₂), in a periodic cell of 11.80 by 11.80 Å at 90° (1.39 nm²) that is 32.5 Å high.", "dft": "Plane-wave PAW DFT in our DFT code, with a cutoff of 570 eV (around which the plane waves fade out), the Γ point alone, Gaussian smearing of 0.02 eV and a dipole correction. Each gas is one molecule in a box, at the same cutoff. Structures were converged on r²SCAN+rVV10's own forces, to 0.03 eV/Å unless a doubt says otherwise, by our optimiser, in which a learned potential only chooses the next point. Each energy is then a single point with a search for lower electronic states, magnetic ones included. The values in HSE06-D3(BJ), rev-vdW-DF2, RPBE and ωB97M-V are such single points on r²SCAN+rVV10's structures, and not those methods' own minima or saddles. RPBE has no dispersion term, so can put a state that dispersion binds, as it does a large adsorbed molecule, far too high.", "search": "Each changed surface was searched with the potential PET-MAD-S 1.6, learned from r²SCAN without spin, with D3(BJ) added, in 240 to 624 relaxations from random starts, short hot dynamics, ligands placed anew and hops of anions. Only forms in which every ligand is whole and bonded to the reacting atom, and no other metal atom has moved by over 1.6 Å, were counted. Those counts include a deeper search, from new starts and with more moves of anions, for the surface without its Hf atom and 4 F. The vacancy was also searched without the limit on moves, which gained 0.1 eV at most. More starts were then made from these states' forms and their relatives' (with other ligands, or more or fewer, on this slab or a like one), and most were first relaxed and ranked with a second learned potential. Such a start led DFT to the given form of [the starting surface]. This record's counts and times leave out that ranking, and the starts that weren't kept. Molecules' shapes and spins were searched with the learned potential OrbMol-v2. DFT relaxed the lowest one or few of each, and its own lowest is given. A lower form may exist."}, "known_errors": ["This sort of step hasn't been checked against measurements on surfaces.", "A search with twice the effort and another seed led DFT to a form of one of the changed surfaces over 0.1 eV lower in 11 of 46 repeated cases (by up to 1.33 eV). Those repeats were made without any deeper search. On halides, slabs with 1.5 to 2.1 times the atoms changed 12 cases' energies by 0.076 eV on average (2.1% of their mean size), and by at most 0.22. VASP, on the same structures and where it found the same total moments, changed 26 cases' energies by 0.035 eV on average (1.3% of their mean size), and by at most 0.18. A finer k-mesh changed 24 cases' energies by 0.007 eV on average (0.2% of their mean size), and by at most 0.08.", "With two or more ligands on the atom, one search alone can miss a far lower form. ", "Molecules and crystals passed our check of the changes between like cases, against measured or tabulated enthalpies, which include the vibrations that these energies lack. r²SCAN+rVV10's mean errors, with their shares of the enthalpies' mean size, were 0.17 eV (5%) for 19 sublimations of halides, 0.10 eV (9%) for 13 gaseous dimers and adducts, 0.31 eV (33%) for 9 gas reactions that each exchange two to four F for Cl (half of it from InF₃ alone) and 0.33 eV (35%) for 4 reactions that form gaseous acetylacetonates. In the first two groups its values mostly lie above the enthalpies. On r²SCAN+rVV10's structures the four shares were 4, 8, 50 and 52% in HSE06-D3(BJ); 11, 10, 39 and 46% in rev-vdW-DF2; 43, 42, 41 and 53% in RPBE; 4, 5, 35 and 24% in ωB97M-V.", "Energies are electronic ones, extrapolated to no smearing, with no zero-point, thermal or entropy terms and no spin–orbit coupling. They hold for this slab and coverage, and the slab's size wasn't varied for this case.", "These are differences between minima. No barrier was calculated, nor any decomposition of the ligands, and each gas is the one written molecule, though some would condense or form larger ones."], "doubts": ["An amorphous surface has many unlike sites, and this is one site of one small model."], "values": [{"quantity": "energy to take up the last ligand", "definition": "[the starting surface] + CO → [the surface with 1 CO on its Hf atom]", "eV": {"r²SCAN+rVV10": -0.31, "HSE06-D3(BJ)": -0.24, "ωB97M-V": -0.24}}, {"quantity": "energy for the atom to leave with its ligands", "definition": "[the surface with 1 CO on its Hf atom] → [the surface without its Hf atom and 4 F] + HfF₄(CO)", "eV": {"r²SCAN+rVV10": 3.14, "HSE06-D3(BJ)": 2.57, "rev-vdW-DF2": 2.19, "RPBE": -0.03, "ωB97M-V": 3.21}, "agreement": "The 4 methods with dispersion agree on the sign, and span 1.02 eV, or 32% of r²SCAN+rVV10's value."}, {"quantity": "energy for the atom to leave as its plain halide", "definition": "[the starting surface] → [the surface without its Hf atom and 4 F] + HfF₄", "eV": {"r²SCAN+rVV10": 3.19, "HSE06-D3(BJ)": 2.64, "rev-vdW-DF2": 2.25, "ωB97M-V": 3.29}}, {"quantity": "energy of the whole removal from this site", "definition": "[the starting surface] + CO → [the surface without its Hf atom and 4 F] + HfF₄(CO)", "eV": {"r²SCAN+rVV10": 2.82, "HSE06-D3(BJ)": 2.33, "rev-vdW-DF2": 1.96, "ωB97M-V": 2.97}}], "notes": ["In the search for the surface with 1 CO on its Hf atom, the learned potential met a form 0.17 eV below its own lowest, in which a ligand was no longer bonded to the reacting atom, and which DFT didn't calculate. That form was passed over, so the state may be metastable."], "states": {"about": "All of these are r²SCAN+rVV10's, unless a key names another method. An atom's number is its place in the cell, and a bonded neighbour is any atom within about 1.3 times the sum of the covalent radii. A slab's gap and edges are those of the whole thin slab at its k-points, surface states and underside included, so they aren't the material's own. Where a molecule has no bound empty level, its LUMO is a state of its box. The dipole is the whole cell's, and is positive where its positive end is on top. Numbers differ from state to state. Positions are those of the reacting atom, its ligands and their bonded neighbours, or of the atoms around a vacancy, with the vacuum along +z.", "each": [{"state": "the starting surface", "formula": "Hf₂₆O₂₆F₅₂", "other_starts_relaxed_by_dft_lie_higher_by_eV": [0.24], "bonded_neighbours_Å": {"Hf59": "F48 1.88, F13 2.02, F25 2.12, F28 2.12, F46 2.13, F42 2.18, O89 2.20"}, "bonds_that_tie_it_to_the_surface_Å": {"Hf59": [2.02, 2.12, 2.12, 2.13, 2.18, 2.2]}, "bader_charges_e": {"Hf59": 2.86}, "gap_eV": {"r²SCAN+rVV10": 4.99, "HSE06-D3(BJ)": 6.2}, "band_edges_from_the_vacuum_eV": {"r²SCAN+rVV10": {"highest_filled": -8.75, "lowest_empty": -3.75}, "HSE06-D3(BJ)": {"highest_filled": -9.54, "lowest_empty": -3.34}}, "dipole_e_Å": -0.16, "positions_Å": "F13 4.50 -0.51 15.27; F25 7.27 -3.07 15.65; F28 6.74 0.88 15.06; F42 4.94 -2.58 16.37; F46 8.11 -1.32 14.35; F48 6.92 -0.79 17.37; Hf59 6.40 -1.14 15.60; O89 5.67 -2.30 13.86"}, {"state": "the surface with 1 CO on its Hf atom", "formula": "Hf₂₆CO₂₇F₅₂", "other_starts_relaxed_by_dft_lie_higher_by_eV": [0.04, 0.08, 0.2], "bonded_neighbours_Å": {"Hf59": "F28 1.90, F42 2.04, F40 2.08, F48 2.12, F25 2.24, F46 2.25, O89 2.22, C105 2.58"}, "bonds_that_tie_it_to_the_surface_Å": {"Hf59": [2.04, 2.08, 2.12, 2.22, 2.24, 2.25]}, "ligands'_bonds_to_metal_atoms_Å": ["CO: C105–Hf59 2.58"], "rise_from_its_starting_place_Å": 0.07, "bader_charges_e": {"Hf59": 2.85, "C105": 1.19, "sum over the ligands": 0.05}, "gap_eV": {"r²SCAN+rVV10": 4.98, "HSE06-D3(BJ)": 6.19}, "band_edges_from_the_vacuum_eV": {"r²SCAN+rVV10": {"highest_filled": -8.51, "lowest_empty": -3.53}, "HSE06-D3(BJ)": {"highest_filled": -9.31, "lowest_empty": -3.12}}, "dipole_e_Å": 0.01, "positions_Å": "F25 4.93 -2.69 16.33; F28 6.15 -0.70 17.50; F40 7.33 -3.01 15.71; F42 4.50 -0.55 15.26; F46 8.15 -1.35 14.26; F48 6.73 0.86 15.06; Hf59 6.41 -1.15 15.67; O89 5.70 -2.27 13.89; C105 8.59 -0.45 16.87; O106 9.33 -0.03 17.59"}, {"state": "CO", "formula": "CO", "bader_charges_e": {"C1": 1.21}}, {"state": "the surface without its Hf atom and 4 F", "formula": "Hf₂₅O₂₆F₄₈", "other_starts_relaxed_by_dft_lie_higher_by_eV": [0.02, 0.18, 0.25, 0.31], "bonded_neighbours_Å": {"O84": "Hf52 2.00, Hf49 2.10, Hf50 2.25", "F23": "Hf49 1.91", "Hf52": "F45 1.90, F11 2.25, O84 2.00, O91 2.01, O81 2.18, O86 2.30", "F26": "Hf61 1.88", "Hf49": "F23 1.91, F5 2.12, O99 2.01, O85 2.07, O84 2.10, O98 2.19", "Hf61": "F26 1.88, F47 2.04, F34 2.06, F6 2.07, F33 2.09, F9 2.13, F17 2.20", "F44": "Hf70 1.89", "Hf54": "O81 2.01, O96 2.01, O99 2.02, O94 2.08, F24 2.04, F36 2.16"}, "gap_eV": {"r²SCAN+rVV10": 5.14, "HSE06-D3(BJ)": 6.32}, "dipole_e_Å": -0.27, "positions_Å": "F23 4.69 -2.60 16.43; F26 7.35 1.70 15.04; F44 -0.54 -2.48 16.90; Hf49 3.75 -2.59 14.77; Hf52 7.45 -3.10 13.52; Hf54 4.78 -5.40 12.50; Hf61 6.44 1.83 13.40; O84 5.61 -2.37 13.82"}, {"state": "HfF₄(CO)", "formula": "HfCOF₄", "bonded_neighbours_Å": {"Hf1": "F5 1.89, F3 1.90, F2 1.90, F4 1.90, C6 2.65"}, "bader_charges_e": {"Hf1": 2.77, "F2": -0.71, "F3": -0.71, "F4": -0.71, "F5": -0.7, "C6": 1.2}, "homo_lumo_gap_eV": {"r²SCAN+rVV10": 6.96, "HSE06-D3(BJ)": 8.56}, "positions_Å": "Hf1 8.32 9.16 7.83; F2 9.13 7.71 6.90; F3 6.54 8.85 8.42; F4 9.45 10.01 9.11; F5 8.12 10.48 6.50; C6 8.62 7.31 9.71; O7 8.74 6.53 10.50"}, {"state": "HfF₄", "formula": "HfF₄", "bonded_neighbours_Å": {"Hf1": "F5 1.89, F2 1.89, F4 1.89, F3 1.89"}, "bader_charges_e": {"Hf1": 2.78, "F5": -0.69}}]}, "run_times": ["r²SCAN+rVV10 relaxation in our DFT code, with the learned potential PET-MAD choosing the steps, 18 runs (99 to 106 atoms): 48 to 323 s each on 16 vCPUs (AMD EPYC, Intel Xeon, Intel Xeon 6975P-C).", "r²SCAN+rVV10 single point in our DFT code, with a search for lower electronic states, 18 runs (99 to 106 atoms): 113 to 503 s each on 16 vCPUs (AMD EPYC, AMD EPYC 9755, Intel Xeon, Intel Xeon Platinum 8259CL).", "search for low forms with the learned potential PET-MAD and D3(BJ), 5 runs (99 to 106 atoms): 2,223 to 4,129 s each on 16 vCPUs (AMD EPYC).", "search for low forms with the learned potential PET-MAD and D3(BJ) (104 atoms): 1,740 s on 32 vCPUs (AMD EPYC).", "rev-vdW-DF2 single point in our DFT code, with a search for lower electronic states, 4 runs (99 to 106 atoms): 53 to 120 s each on 16 vCPUs (AMD EPYC, AMD EPYC 9755).", "RPBE single point in our DFT code, with a search for lower electronic states, 4 runs (99 to 106 atoms): 50 to 140 s each on 16 vCPUs (AMD EPYC, AMD EPYC 9755, Intel Xeon, Intel Xeon 6975P-C).", "HSE06-D3(BJ) single point in our DFT code, with a search for lower electronic states, 2 runs (104 to 106 atoms): 22 to 24 s each on one H100.", "ωB97M-V single point in our DFT code, with a search for lower electronic states, 2 runs (104 to 106 atoms): 55 to 66 s each on one H100.", "search for a molecule's low forms with the learned potential OrbMol-v2, 3 runs (3 to 7 atoms): 7 to 22 s each on 8 vCPUs (AMD EPYC, Intel Xeon).", "r²SCAN+rVV10 relaxation of a molecule in our DFT code, with the learned potential OrbMol-v2 choosing the steps, 3 runs (2 to 7 atoms): 11 to 23 s each on 16 vCPUs (AMD EPYC).", "r²SCAN+rVV10 single point of a molecule in our DFT code, with a search for lower electronic states, 3 runs (2 to 7 atoms): 36 to 92 s each on 8 vCPUs (AMD EPYC).", "rev-vdW-DF2 single point of a molecule in our DFT code, with a search for lower electronic states, 3 runs (2 to 7 atoms): 18 to 70 s each on 8 vCPUs (AMD EPYC).", "RPBE single point of a molecule in our DFT code, with a search for lower electronic states, 3 runs (2 to 7 atoms): 11 to 33 s each on 8 vCPUs (AMD EPYC).", "HSE06-D3(BJ) single point of a molecule in our DFT code, with a search for lower electronic states (2 atoms): 18 s on 8 vCPUs (AMD EPYC).", "ωB97M-V single point of a molecule in our DFT code, with a search for lower electronic states (2 atoms): 92 s on 8 vCPUs (AMD EPYC).", "HSE06-D3(BJ) single point in our DFT code, with a search for lower electronic states, 2 runs (99 atoms): 599 to 848 s each on 16 vCPUs (AMD EPYC, Intel Xeon).", "ωB97M-V single point in our DFT code, with a search for lower electronic states, 2 runs (99 atoms): 1,665 to 1,842 s each on 16 vCPUs (AMD EPYC).", "HSE06-D3(BJ) single point of a molecule in our DFT code, with a search for lower electronic states, 2 runs (5 to 7 atoms): 11 to 17 s each on one H200.", "ωB97M-V single point of a molecule in our DFT code, with a search for lower electronic states (7 atoms): 24 s on one H200.", "ωB97M-V single point of a molecule in our DFT code, with a search for lower electronic states (5 atoms): 17 s on one H100."]}